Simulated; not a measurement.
{"formula": "Cs3NaCr2Br9", "space_group": "P-3m1", "property": "relaxed structure and formation energy", "method": {"name": "r²SCAN+U+rVV10 (U = 1 eV on Cr)", "program": "dft", "known_error": "On oxides and halides with a U in our tests, it missed measured formation enthalpies by 0.03 eV per atom and volumes by 2% on average. Its competing phases and elements may have used any of our builds. Put on one zero, their energies agreed within 0.13 meV per atom in nine of ten, but about one magnetic run in fifty ended in another state."}, "notes": ["A learned potential took the relaxation's first steps, and DFT finished it. No distortion of lower symmetry was looked for, except any that an order of spins or orbitals brings, so the crystal may be unstable against one.", "The hull is built from a list of measured and predicted phases of these elements, in the same method. Most of those were relaxed by a learned potential and then loosely by DFT, which in a few left the potential's cell as it was.", "The energies of the metals with a U, and of O₂, F₂ and Cl₂, each have a shift that is fitted to measured formation enthalpies.", "A label such as Cs1 counts that element's sites, in the structure's order.", "The formation energy is relative to bcc Cs, bcc Na, Cr's fitted energy and solid Br₂.", "Our list of phases has no other structure of this formula, so none was compared.", "In our tests on five chlorides and bromides, the gap in r²SCAN with a U was up to 1.5 eV too narrow.", "r²SCAN+U+rVV10 can choose the wrong magnetic order, or give one to a crystal that really has none."], "caution": "Some of these results are doubtful; see the notes after them.", "structure": {"cell": {"a": 7.563, "c": 9.327}, "sites": [["Cs", "1a", 0, 0, 0], ["Cs", "2d", "1/3", "2/3", 0.3389], ["Na", "1b", 0, 0, 0.5], ["Cr", "2d", "1/3", "2/3", 0.836], ["Br", "3e", 0.5, 0, 0], ["Br", "6i", 0.1741, 0.8259, 0.6825]], "relaxed_in": "r²SCAN+U+rVV10 (U = 1 eV on Cr)", "before_relaxation": {"source": "a calculated one from the Alexandria database", "space_group": "P-3m1", "cell": {"a": 7.707, "c": 9.534}, "sites": [["Cs", "1a", 0, 0, 0], ["Cs", "2d", "1/3", "2/3", 0.3364], ["Na", "1b", 0, 0, 0.5], ["Cr", "2d", "1/3", "2/3", 0.8368], ["Br", "3e", 0.5, 0, 0], ["Br", "6i", 0.1763, 0.8237, 0.6866]]}}, "values": {"formation_energy_eV_per_atom": -1.543, "energy_above_hull_meV_per_atom": 28, "band_gap_eV": 0.2, "gap_is_direct": true, "least_direct_gap_eV": 0.2, "density_g_per_cm3": 4.47, "volume_Å3_per_atom": 30.8, "magnetic_order": "ferromagnetic", "kind_of_order_is_decided_in_this_method": false, "net_moment_μB_per_formula_unit": 7.0, "dimensions_of_bonding": 3, "is_polar": false, "nearest_neighbours_Å": {"Cr–Br": 2.53, "Na–Br": 2.85, "Cs–Br": 3.74}, "neighbours": {"Cs1": "12 Br (6 at 3.74 and 6 at 3.78 Å) [CsBr₁₂ cuboctahedron]", "Cs2": "12 Br (6 at 3.79, 3 at 3.82 and 3 at 3.84 Å) [CsBr₁₂ cuboctahedron]", "Na": "6 Br at 2.85 Å [NaBr₆ octahedron]", "Cr": "6 Br (3 at 2.53 and 3 at 2.67 Å) [CrBr₆ octahedron]", "Br1": "2 Cr at 2.67 Å (180° apart) and 4 Cs (2 at 3.78 and 2 at 3.84 Å)", "Br2": "1 Cr at 2.53 Å, 1 Na at 2.85 Å and 4 Cs (1 at 3.74, 2 at 3.79 and 1 at 3.82 Å)"}, "lowest_mixture_of_other_formulas": [{"formula": "Cs3Cr2Br9", "space_group": "P6_3/mmc", "share_of_atoms": 0.467, "formation_energy_eV_per_atom": -1.518, "structure_is_from": "the Materials Project"}, {"formula": "CsCrBr3", "space_group": "C2/c", "share_of_atoms": 0.333, "formation_energy_eV_per_atom": -1.456, "structure_is_from": "the Materials Project"}, {"formula": "NaBr", "space_group": "Fm-3m", "share_of_atoms": 0.133, "formation_energy_eV_per_atom": -1.8, "structure_is_from": "the Materials Project"}, {"formula": "CsBr", "space_group": "Pm-3m", "share_of_atoms": 0.067, "formation_energy_eV_per_atom": -2.06, "structure_is_from": "the Materials Project"}], "energy_above_that_mixture_meV_per_atom": 28}, "notes_on_the_results": {"notes": ["Through its 6 Br, Na shares corners with 6 Cr. Through its 6 Br, Cr shares corners with 3 Na and 3 Cr (Cr–Br–Cr 180°). That count leaves out Cs.", "The magnetic order is undecided, since an order that lay near or below parallel spins in rougher runs has no final run on this structure.", "A distortion to a lower symmetry strains the crystal by up to 0.9% and shifts atoms by up to 0.05 Å, which is averaged out in the structure that is given. Before that averaging, Cr has 6 Br at 2.50 to 2.69 Å.", "Occupations of the d shells' natural orbitals, out of 1 for each spin, with U = 1 eV on Cr: Cr, majority 0.99 × 3, 0.70, 0.37 and minority 0.19, 0.15, 0.06 × 2, 0.05.", "The electrons with a U may settle in several states, and this is the lowest that a search found in this cell.", "The band gap is direct, at L. Both edges of the gap belong to the majority spin."]}, "run_times": {"relaxation_and_ground_state": ["The learned potential PET-OMat, first guess at the structure, which DFT may not use (15 atoms): 16 s on 4 vCPUs (Intel Xeon).", "r²SCAN+U+rVV10 single point (15 atoms, 18 k-points, spin-polarised): 54 s on 4 vCPUs (Intel Xeon).", "r²SCAN+U+rVV10 search for the lowest filling of the orbitals, 3 runs (15 atoms, spin-polarised, light settings): from 39 s to 4.0 min (both of those: 9 k-points) on 4 vCPUs (Intel Xeon), summing to 5.5 min.", "r²SCAN+U+rVV10 search for the lowest filling of the orbitals (30 atoms, 4 k-points, spin-polarised, light settings): 17 s on 16 vCPUs (Intel Xeon).", "r²SCAN+U+rVV10 single point, 7 runs (15 atoms, 18 k-points, spin-polarised): 28 to 45 s each on 4 vCPUs (Intel Xeon), summing to 4.2 min.", "r²SCAN+U+rVV10 single point, 25 runs (spin-polarised): from 8 s (15 atoms, 48 k-points, light settings) to 60 s (30 atoms, 128 k-points) on 16 vCPUs, summing to 9.0 min.", "r²SCAN+U+rVV10 relaxation, 13 runs (spin-polarised): from 17 s (15 atoms, 48 k-points, 5 steps) to 5.6 min (30 atoms, 128 k-points, 3 steps) on 16 vCPUs, summing to 21 min.", "r²SCAN+U+rVV10 single point with band energies, 3 runs (15 atoms, 100 k-points, spin-polarised): from 28 s (bands at 15 k-points) to 59 s (bands at 90 k-points) on 16 vCPUs (Intel Xeon), summing to 2.1 min.", "Together these used 9.4 vCPU-hours."]}}